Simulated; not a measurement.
{"formula": "Pt4Cu2In2B", "space_group": "I4/mmm", "property": "optical response and colour of a metal", "method": {"name": "r²SCAN", "program": "dft", "known_error": "In our tests on 21 metals, its reflectance near 633 nm missed the measured one by 4 percentage points in the median, but by 19 to 28 in copper, TiN and AuAl₂, and in an earlier test by 38 in VN."}, "notes": ["The spectrum is that of independent particles, without local fields or spin–orbit coupling. The free electrons' damping isn't calculated, but taken as 0.1 eV. The transitions between bands are smeared by 0.1 eV, and their lifetimes, which would smooth peaks and dips, are left out.", "A reflectance is a flat surface's at normal incidence, and the colour is that of its mirror reflection in daylight. They and ε are means over polarisations. The film is free-standing and has that mean ε, and the sunlight is AM1.5G. The sphere is far smaller than the wavelength, and a value for a range is a mean over photon energy. The dip is the lowest clear local minimum from 390 to 750 nm, and its place is only rough.", "r²SCAN puts the filled d bands of Cu too high, so any transitions from them begin too low, in a true metal by some tenths of an eV.", "The lowest plasmon is taken as the first energy at which ε₁ rises through zero with an ε₂ under 2, or under 5 if that zero is sharp. The strongest peak of energy loss can lie far higher. Over 8 eV ε₁ often grazes zero, so the plasmon can be many eV wide, and another zero could have counted. Its energy hasn't been tested against measurement."], "values": {"unscreened_plasma_energy_of_free_electrons_eV": 5.53, "least_unscreened_plasma_energy_over_polarisations_eV": 4.92, "polarisation_of_plasmon_and_onset": "along c", "lowest_plasmon_eV": 13.92, "interband_onset_eV": null, "reflectance_percent": {"450 nm": 54, "550 nm": 51, "633 nm": 47, "650 nm": 47}, "permittivity_at_633_nm": {"ε1": 2.6, "ε2": 15}, "dip_in_reflectance": {"wavelength_nm": 660, "reflectance_percent": 47}, "interband_ε2": {"0.5 eV": 31, "0.75 eV": 34, "1 eV": 24, "1.25 eV": 15, "1.5 eV": 12, "2 eV": 15, "3 eV": 10, "5 eV": 8.5}, "colour_CIELAB": {"L*": 76, "a*": -2, "b*": -4, "C*": 4}, "sunlight_absorbed_by_an_opaque_piece_percent": 40, "daylight_through_a_10_nm_film_percent": 26, "width_of_hyperbolic_range_eV": 0.0, "absorption_of_a_small_sphere_in_water_um2_per_um3": {"400 to 700 nm": 18, "700 to 1350 nm": 7.4}, "mean_interband_ε2_from_800_to_2500_nm": 23}, "structure": {"cell": {"a": 5.744, "c": 8.072}, "sites": [["Pt", "8h", 0.2545, 0.2545, 0], ["Cu", "4e", 0, 0, 0.2657], ["In", "4d", 0, 0.5, 0.25], ["B", "2a", 0, 0, 0]], "relaxed_in": "r²SCAN", "starting_structure": "a calculated one from the Alexandria database"}, "ground_state": {"method": "r²SCAN", "program": "dft", "energy_above_hull_meV_per_atom": 58, "magnetic_order": "none"}, "notes_on_the_results": {"notes": ["The free electrons' plasma energy is 5.53 eV (4.9 across c and 6.6 along c). The plasmon is given for light polarised along c, where the crystal conducts best. That polarisation's ε₁ first rises through zero at 3.73 eV, but with an ε₂ of 6.0 that is too damped to count as a plasmon. The lowest zero that is sharp, or has little loss, is the plasmon at 13.92 eV.", "Up to 8 eV, the mean ε₂ of the transitions between bands has local peaks of 18 at 2.4 eV and 8.6 at 5.1 eV. For light polarised along c, the ε₂ of the transitions between bands is already over 1 at 0.3 eV, the lowest energy that is looked at, so no onset is given. A clear window, in which it stays under 1 just above the plasmon, is looked for only where the plasmon lies under 5 eV.", "At 633 nm, by axis, ε is 4.8 + 16i across c and −1.9 + 13i along c. Depending on the polarisation, it reflects 46% across c and 49% along c, a contrast of 4 points by the unrounded values.", "Between 0.5 and 5 eV, a small sphere of it in water absorbs with its most prominent peak at 3.45 eV, where its cross-section for each volume is 44 μm² per μm³ and ε is −1.4 + 6.9i for the polarisation that absorbs most. The sphere's plasmon needs ε₁ near −3.5 and a small ε₂.", "From 1.66 eV to 2.44 eV, ε₁ is negative for one polarisation and positive for another, and that is the widest of several such stretches. But to count as hyperbolic it has to be larger in size than ε₂ in both, and no such range is 0.05 eV wide. Within that stretch it comes nearest at 1.85 eV, where ε is 3.9 + 15i across c and −3.3 + 12i along c.", "The remaining notes are on the crystal's structure and ground state.", "Spin–orbit coupling takes the ground state's density of states at the Fermi level from 0.40 to 0.28 per eV per atom."]}, "run_times": {"this_property": ["r²SCAN single point with independent-particle optics (9 atoms, 432 k-points, 134 bands, k·p interpolation between the k-points): 77 s on 4 vCPUs (AMD EPYC)."]}}